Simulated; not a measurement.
{"formula": "La2Zn4Ga3Si", "space_group": "P-4m2", "property": "electric field gradients and quadrupole couplings", "method": {"name": "r²SCAN", "program": "dft", "known_error": "In our tests on 74 crystals, 83 quadrupole couplings of various elements lay typically 10% from the measured ones, and within 25% four times in five, though small ones can be far off."}, "notes": ["The gradients are for atoms at rest. Vzz is the tensor's principal value of largest size. A coupling is the size of eQVzz/h, for the isotope's tabulated quadrupole moment Q (Stone, IAEA, INDC(NDS)-0833, 2021). A site's number counts its element's sites in the structure's order."], "caution": "Some of these results are doubtful; see the notes after them.", "structure": {"cell": {"a": 4.313, "c": 10.373}, "sites": [["La", "2g", 0, 0.5, 0.2523], ["Zn", "1a", 0, 0, 0], ["Zn", "1b", 0.5, 0.5, 0], ["Zn", "2g", 0, 0.5, 0.6291], ["Ga", "1c", 0.5, 0.5, 0.5], ["Ga", "2g", 0, 0.5, 0.8672], ["Si", "1d", 0, 0, 0.5]], "relaxed_in": "r²SCAN", "starting_structure": "a calculated one from the Alexandria database"}, "values": {"sites": {"La": {"Vzz_1e21_V_per_m2": 4.65, "asymmetry": 0.42, "isotope": "139La", "quadrupole_coupling_size_MHz": 23.2, "highest_NQR_line_MHz": 4.88}, "Zn1": {"Vzz_1e21_V_per_m2": -2.9, "asymmetry": 0.0, "isotope": "67Zn", "quadrupole_coupling_size_MHz": 8.57, "highest_NQR_line_MHz": 2.57}, "Zn2": {"Vzz_1e21_V_per_m2": -3.31, "asymmetry": 0.0, "isotope": "67Zn", "quadrupole_coupling_size_MHz": 9.77, "highest_NQR_line_MHz": 2.93}, "Zn3": {"Vzz_1e21_V_per_m2": 0.9, "asymmetry": 0.6, "isotope": "67Zn", "quadrupole_coupling_size_MHz": 2.64, "highest_NQR_line_MHz": 0.748}, "Ga1": {"Vzz_1e21_V_per_m2": -9.91, "asymmetry": 0.0, "Vzz_axis": "along c", "isotope": "69Ga", "quadrupole_coupling_size_MHz": 41.0, "highest_NQR_line_MHz": 20.5}, "Ga2": {"Vzz_1e21_V_per_m2": 1.13, "asymmetry": 0.12, "Vzz_axis": "along c (towards a neighbouring Zn)", "isotope": "69Ga", "quadrupole_coupling_size_MHz": 4.68, "highest_NQR_line_MHz": 2.35}, "Si": {"Vzz_1e21_V_per_m2": -3.75, "asymmetry": 0.0}}}, "ground_state": {"method": "r²SCAN", "program": "dft", "energy_above_hull_meV_per_atom": 32, "magnetic_order": "none"}, "notes_on_the_results": {"notes": ["By Löwdin's projections, Ga1's p orbital along the axis of Vzz holds 1.05 electrons, and the two across it 0.78 each on average; Ga2's p orbital along the axis of Vzz holds 1.03 electrons, and the two across it 1.02 each on average. These counts move charge from anions to cations, so they compare only between sites with like neighbours, and to about 0.03 electron. In our tests such counts followed large changes of a gradient, but not always those of about 10%.", "At La, Zn1, Zn2, Zn3 and Si, a coarser mesh of k-points may change the gradient by up to a quarter, or by 0.04 × 10²¹ V/m² where it is small."]}, "run_times": {"this_property": ["r²SCAN single point with electric field gradients (10 atoms, 2,000 k-points): 30 s on 16 vCPUs (AMD EPYC).", "r²SCAN single point with electric field gradients (10 atoms, 968 k-points): 56 s on 4 vCPUs (AMD EPYC).", "r²SCAN single point (10 atoms, 432 k-points): 36 s on 4 vCPUs (AMD EPYC).", "Together these used 14 vCPU-minutes."]}}